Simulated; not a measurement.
{"formula": "Sc3TaCo4", "space_group": "Pmmm", "property": "magnetic ground state among collinear orders", "method": {"name": "r²SCAN", "program": "dft", "known_error": "On metals of V to Ni other than oxides and halides in our tests, it told rightly whether a magnet has a net moment or is an antiferromagnet in 82 of 96, made strong magnets' net moments 14% too large on average, and gave moments to 13 of 22 that have no magnetic order. Its competing phases and elements may have used any of our builds. Put on one zero, their energies agreed within 0.13 meV per atom in nine of ten, but about one magnetic run in fifty ended in another state."}, "notes": ["The moments are spins alone, and a site's is that within a sphere whose radius is about 0.4 of its atom's shortest bond.", "A label such as Sc1 counts that element's sites, in the structure's order.", "The values with spin–orbit coupling rest on a further run, with no atom moved and the spins started along c. All the others leave it out.", "The polarisation is averaged over about 0.1 eV.", "Moments that are too large can reverse the polarisation's sign, as they do in iron.", "r²SCAN puts the magnetic metals Cr, Fe and Co too low in energy beside many of their compounds, so one that has been made can seem unstable, most of all where that element is among its competing phases.", "In our tests r²SCAN made most magnetic metals' net moments too large, a few by over half. A weak moment can be several times too large, and even a large one may not be real."], "caution": "Some of these results are doubtful; see the notes after them.", "values": {"magnetic_order": "ferromagnetic", "kind_of_order_is_decided_in_this_method": true, "net_moment_μB_per_formula_unit": 2.26, "magnetisation_T": 0.22, "site_moments_μB": {"Sc1": -0.31, "Sc2": -0.29, "Ta": -0.25, "Co1": 1.23, "Co2": 1.29, "Co3": 1.21}, "spin_polarisation_at_fermi_level_percent": 56, "with_spin_orbit": {"sizes_of_spin_moments_μB": {"Sc": 0.29, "Ta": 0.25, "Co": 1.23}, "net_spin_moment_μB_per_formula_unit": 2.24}, "without_it_on_the_same_k_points": {"sizes_of_spin_moments_μB": {"Sc": 0.3, "Ta": 0.26, "Co": 1.23}, "net_spin_moment_μB_per_formula_unit": 2.21}, "list_of_orders": [{"order": "parallel spins", "energy_meV_per_magnetic_atom": 0}, {"order": "spins opposed in none of the Co2–Co3 pairs at 3.01 Å and all of the Co1–Co1 pairs at 3.11 Å", "energy_meV_per_magnetic_atom": 55}, {"order": "spins opposed in all of the Co2–Co3 pairs at 3.01 Å and none of the Co1–Co1 pairs at 3.11 Å", "energy_meV_per_magnetic_atom": 67}]}, "structure": {"cell": {"a": 3.104, "b": 4.417, "c": 8.872}, "sites": [["Sc", "1a", 0, 0, 0], ["Sc", "2r", 0, 0.5, 0.2482], ["Ta", "1c", 0, 0, 0.5], ["Co", "1f", 0.5, 0.5, 0], ["Co", "1h", 0.5, 0.5, 0.5], ["Co", "2s", 0.5, 0, 0.2685]], "relaxed_in": "r²SCAN", "starting_structure": "a guess, made by putting other elements into another crystal's structure, and relaxing or resizing it with learned potentials"}, "ground_state": {"method": "r²SCAN", "program": "dft", "energy_above_hull_meV_per_atom": 5}, "notes_on_the_results": {"notes": ["By their coarse meshes of k-points, the list's energies can be several meV off.", "The opposed moments on Sc and Ta are too small to count in the order's name, and over 0.5 μB they would make it ferrimagnetic.", "This is the lowest state found from 23 collinear starts. The list's distances and energies, per Co, are from rougher runs with fewer k-points, on the structure relaxed from parallel spins. With the two compared states relaxed and with the full k-points, the best other state lies 48 meV per Co higher. The list leaves out further states, from +67 up."]}}